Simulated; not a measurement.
{"formula": "YMnGe", "space_group": "P4/nmm", "property": "magnetocrystalline anisotropy and orbital moments", "method": {"name": "r²SCAN with spin–orbit coupling, in the projected form, by second variation, summed by tetrahedra", "program": "dft", "known_error": "On 20 ferromagnetic metals in our tests, given their measured structures and orders, it had the measured easy direction for 16 and the anisotropy constant within a factor of two for 10, but another order can reverse its sign. r²SCAN has no unique form for spins that can tilt. On 60 random magnets with small cells, in the DFT code but with smearing, older PAW data and coarser k-meshes, the spin–orbit part in its multicollinear form, which we trust less, differed from the projected form's by a median of 21%, and had the other sign for 6. In the projected form, second variation came within 10% of self-consistent runs for 56 of the 58 of those that had both."}, "notes": ["These values belong to the calculated collinear order, which may well not be the real one, and another order would have others.", "In the calculated order, spins are opposed in all of the Mn–Mn pairs at 2.88 Å and in none at 4.07 Å. The real crystal's pattern can be another.", "The anisotropy is for 0 K, and includes the dipolar energy. We haven't tested the orbital moments against measurements.", "The remaining notes are on the crystal's structure and ground state.", "r²SCAN can give a metal moments that are too large, or that the real one lacks, and can choose the wrong order.", "r²SCAN's large moments on Mn made several metals' volumes over 5% too large in our tests."], "structure": {"origin_choice": 2, "cell": {"a": 4.075, "c": 7.236}, "sites": [["Y", "2c", 0.25, 0.25, 0.3481], ["Mn", "2a", 0.75, 0.25, 0], ["Ge", "2c", 0.25, 0.25, 0.7725]], "relaxed_in": "r²SCAN", "starting_structure": "a calculated one from the Alexandria database"}, "values": {"anisotropy_constant_MJ_per_m3": 0.58, "anisotropy_energy_meV_per_magnetic_atom": 0.22, "easy_axis": "c", "direction_is_clear_of_the_k_point_error": true, "orbital_moments_μB": {"spins along c": {"Mn": 0.011}, "spins along a": {"Mn": 0.012}}}, "ground_state": {"method": "r²SCAN", "program": "dft", "energy_above_hull_meV_per_atom": 0, "magnetic_order": "antiferromagnetic"}, "notes_on_the_results": {"notes": ["Spin–orbit coupling is added to the collinear state by second variation. In r²SCAN the spin moments within atomic spheres are Mn ±3.78 μB.", "The easy axis is c. Spins at right angles to it, along a, cost 0.216 meV per magnetic atom more, so K = 0.58 MJ/m³, to within about 0.03 from the k-points and how they are summed.", "In meV per magnetic atom, the energy along a less that along c is made of +0.124 from spin–orbit coupling in second variation with smearing, +0.020 from removing the smearing and +0.072 from the dipolar fields between the atoms (without a sample's shape). Half the change in each element's spin–orbit energy is Y +0.037, Mn +0.049, Ge +0.036. That splits what two elements cause together equally between them, and would add up to the first part if second order were exact.", "Orbital moments are means over a site's atoms, projected on orthogonalised (Löwdin) atomic orbitals, in second variation, and positive where parallel to the atom's spin.", "The dipolar part is summed over the spin density of the run without spin–orbit coupling. It leaves out each atom's field on itself, taking an atom to be all the points that lie nearest to it.", "In its projected form, r²SCAN sees the spin density only along the direction that is being tested, so a tilt of the spins away from that direction has no exchange field.", "The finest k-mesh has 3,240 points. The directions' energies are summed on it by tetrahedra, which have no smearing but converge more slowly with the k-mesh. The density, the spin and orbital moments and the elements' shares have a Gaussian smearing of 0.1 eV. The PAW data and the cutoff, of 528 eV, are the defaults of the DFT code."]}, "run_times": {"this_property": ["r²SCAN single point (6 atoms, 405 k-points, spin-polarised): 58 s on 4 vCPUs (Intel Xeon).", "NumPy and SciPy, dipolar sum over the spin density: 7 s on 4 vCPUs (Intel Xeon).", "r²SCAN single point with force-theorem magnetic anisotropy, continued from the converged state (6 atoms, 405 k-points, 3,240-point k-mesh for the non-self-consistent bands, spin-polarised): 10 min on 4 vCPUs (Intel Xeon).", "Together these used 45 vCPU-minutes."]}}